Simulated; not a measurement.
{"formula": "Sr2PtGe2", "space_group": "C2/m", "property": "Bader charges", "method": {"name": "r²SCAN, with Bader's analysis of the density", "program": "our DFT code", "known_error": "In our tests on over 100 crystals, our DFT code's and VASP's mean charges of an element differed by 0.01 e in the median, and by about 0.3 e at most, in perchlorates, where our DFT code's match a calculation with all the electrons."}, "notes": ["Sites are numbered by element in the order of the structure's list, and are given only where an element's atoms differ by 0.05 e or more.", "A Bader charge is not an oxidation state: in a salt it's usually smaller, and in an alloy it also counts how the atoms share the space.", "Our own script averages the atoms' charges, and gives any maximum of the density on a bond between two like atoms of a non-metal or metalloid to those atoms.", "Electrons between the atoms, as in an electride, count as an atom's unless the density has a maximum there.", "The values leave out spin–orbit coupling."], "values": {"mean_charges_e": {"Sr": 1.38, "Pt": -1.3, "Ge": -0.73}, "charges_of_unlike_sites_e": {"Sr1": 1.33, "Sr2": 1.43, "Ge1": -0.4, "Ge2": -1.05}, "mean_basin_volumes_Å3": {"Sr": 20.1, "Pt": 30.6, "Ge": 29.1}}, "structure": {"cell": {"a": 11.617, "b": 4.389, "c": 11.212, "beta": 115.41}, "sites": [["Sr", "4i", 0.102, 0, 0.398], ["Sr", "4i", 0.2884, 0, 0.8514], ["Pt", "4i", 0.4415, 0, 0.1861], ["Ge", "4i", 0.0391, 0, 0.9133], ["Ge", "4i", 0.3943, 0, 0.3872]], "relaxed_in": "r²SCAN", "starting_structure": "a calculated one from the Alexandria database"}, "ground_state": {"method": "r²SCAN", "program": "our DFT code", "energy_above_hull_meV_per_atom": 52, "magnetic_order": "none"}, "run_times": {"this_property": ["Our DFT code, r²SCAN single point with Bader charges (10 atoms, 400 k-points): 20 s on 16 vCPUs (AMD EPYC)."]}}